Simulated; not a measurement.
{"formula": "Cu2ZnSiSe4", "space_group": "I-42m", "property": "large polarons", "method": {"name": "r²SCAN, by Fröhlich's model and Feynman's solution of it, from the band masses, the Born charges and the vibrations at Γ", "program": "dft", "known_error": "In our tests on six simple semiconductors and halides, the electrons' coupling lay within 20% of the value that follows from measurements in five (listed by Devreese, arXiv:cond-mat/0004497) and was half of it in CuCl (whose measured phonon we took from memory), and holes, edges of d or f bands and compounds of Pb, Bi or Po weren't tested."}, "notes": ["Spin–orbit coupling is left out. Where an edge is made of the levels of Se, other than s levels, it can change that carrier's mass severalfold, and the other values change with the mass.", "Masses are in electron masses, at the polar phonons' energy from each band edge, and α is the Fröhlich coupling. The model leaves out short-range forces, which can trap a carrier whatever its α.", "The remaining notes are on the crystal's structure and ground state.", "r²SCAN puts Cu's and Ag's filled d levels too high, so such a compound's gap is typically 0.6 to 1.1 eV too narrow, and can close."], "caution": "Some of these results are doubtful; see the notes after them.", "values": {"electron_frohlich_coupling": 0.2, "electron_polaron_binding_meV": 6.0, "electron_polaron_mass_m_e": 0.13, "hole_frohlich_coupling": 0.436, "hole_polaron_binding_meV": 13, "hole_polaron_mass_m_e": 0.68, "mean_longitudinal_polar_phonon_meV": 30}, "structure": {"cell": {"a": 5.521, "c": 11.083}, "sites": [["Cu", "4d", 0, 0.5, 0.25], ["Zn", "2a", 0, 0, 0], ["Si", "2b", 0, 0, 0.5], ["Se", "8i", 0.2367, 0.2367, 0.3748]], "relaxed_in": "r²SCAN", "starting_structure": "a calculated one from the Materials Project"}, "ground_state": {"method": "r²SCAN", "program": "dft", "energy_above_hull_meV_per_atom": 6, "magnetic_order": "none"}, "notes_on_the_results": {"notes": ["ε∞ is 8.41 and ε₀ is 10.7, and 1/ε∞ − 1/ε₀, as a mean over directions, is 0.0257. The longitudinal polar modes that screen most lie between 21 and 51 meV.", "Electrons, at Γ: the conductivity mass is 0.13, and α uses ⟨√m⟩² = 0.13. Summed over the polar modes, α is 0.20, and with a mean phonon of 30 meV the length √(ħ/2mω) is 31.8 Å. The polaron is bound by 6.0 meV, and its mass is 0.13.", "Holes, at Γ: the conductivity mass is 0.63, and α uses ⟨√m⟩² = 0.59, over 2 bands. Summed over the polar modes, α is 0.44, and with a mean phonon of 30 meV the length √(ħ/2mω) is 14.8 Å. The polaron is bound by 13.0 meV, and its mass is 0.68. By direction and band, the masses run from about 0.14 to 3.6 or more, so one mass stands for them only roughly.", "With so narrow a calculated gap, ε∞ and a light band's mass can be far off, and the polarons' values with them.", "The remaining notes are on the crystal's structure and ground state.", "Another structure of this formula, one from the Materials Project in space group I-4, lies 6 meV per atom below the crystal."]}, "run_times": {"this_property": ["r²SCAN DFPT Γ-point phonons, permittivity and Born charges with their ground state (8 atoms, 245 k-points, 980-point k-mesh for the density and further k-points of its own for the field's response): 69 s on 16 vCPUs (AMD EPYC).", "r²SCAN single point with band energies (8 atoms, 147 k-points, bands at 49 k-points): 19 s on 4 vCPUs (AMD EPYC).", "Together these used 20 vCPU-minutes."]}}